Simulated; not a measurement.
{"conductor": "Al3Sc (L12)", "boundary": "Σ5 (210)[001] symmetric tilt boundary", "disorientation_deg": 36.9, "guest": "Ti in place of Sc", "series": ["The resistance that guests add to the Σ5 (210)[001] symmetric tilt boundary of Al3Sc (L12)", "The resistance that Ti adds to conductors' grain boundaries"], "method": "Landauer transmission at zero bias between two semi-infinite perfect crystals, from plane-wave PAW DFT in our DFT code, in r²SCAN, PBEsol and LAK (the meta-GGA of Lebeda, Aschebrock and Kümmel), all on one structure. The junction's potential comes from a slab of 106 atoms, with about 15 Å or more of each crystal, k-points that span 38 Å or more, a Gaussian smearing of 0.1 eV and no search for lower electronic states. Each crystal's potential comes from a bulk run of its own. The plane waves fade out smoothly around 360 eV in r²SCAN, 330 eV in PBEsol and 570 eV in LAK. The conductance per area, G, is averaged over the electrons' energies at 300 K, with the atoms at rest, and is summed over 931 inequivalent k-points in r²SCAN, which the program refined. With G₁ and G₂ the perfect crystals' ballistic conductances, the specific resistance is 1/G − (1/G₁ + 1/G₂)/2, a formula that takes the arriving electrons' directions to be randomised. 1 fΩ m² is 10⁻¹⁵ Ω m². Those sizes and methods are of the cell with 2.68 guests per nm². The clean boundary has the same cutoffs, in its own repeat.", "structure_found_by": "The clean boundary is flat, ordered and at 0 K. 1,721 trials on interatomic potentials, ranked by the learned potential PET-MAD, proposed its forms, at the crystal's own composition. r²SCAN relaxed the best in a periodic bicrystal, whose boundaries are about 13 Å apart, and this is the lowest that ended soundly, or the simplest that ties with it. It was then set between two perfect crystals at r²SCAN's lattice, which were held at the offset of that bicrystal's grains, and r²SCAN relaxed the 20 Å between them again, in a slab with about 7 Å or more of each. At 0.89 guests per nm², a learned potential proposed the guest's sites, r²SCAN relaxed 2 of them, and the lowest sound one was taken. Each denser cell starts from that site in a smaller repeat, with no new search, so it needn't be the lowest form at its coverage, and whether it would form wasn't calculated. Every cell was relaxed as a bicrystal with guests at one of its two boundaries, whose grains could part and slide, and then between perfect crystals as the clean one was. The guests are an ordered array, and not a random one. The dilute guest had no moment over 0.1 μB, so no cell has spin.", "tests": "On 15 ordered grain boundaries in 11 conductors, 25 Å of each crystal in the slab changed the resistance by at most 0.5%. Relaxing a region about 10 Å thicker around each of those boundaries changed its resistance by at most 2%. As a second code, SIESTA with TBtrans repeated 200 of our smaller ordered boundaries in PBEsol, on the same structures and by the same formula. Of those, 95 had a guest, and 183 were drawn at random. It gave no result on 2 more. Our DFT code's whole resistance differed from SIESTA's by a median 1.3%, and by at most 20%. In seven null tests, in which the guest was the host's own atom in a shaken supercell, the resistance came within 1.5% of the clean boundary's, and our margin for a real change is twice that. Without the refined run, what the guests add in the main method moved by a median 0.2% of the clean boundary's resistance, and by at most 3%, in 51 cells of 19 cases. A null test at copper's coherent twin was then 3.6% off, so without that run the margin is 7% at a boundary that reflects under a tenth.", "lab_check": "We found no usable measurement of what a known amount of an impurity adds to a boundary's resistance. On elemental metals' clean boundaries this method missed its lab check, as in earlier studies, since real polycrystals resisted up to several times as much.", "the_dilute_site": {"about": "In r²SCAN, PBEsol and RPBE, on r²SCAN's structures, scaled to each method's lattice, at a fixed length and at 0 K. A negative energy favours the boundary over the guest's lowest such site in the bulk. In 20 tests, twice the area moved such an energy by about 0.04 eV on average (3 to 6% of the mean size), and by 0.2 eV at most. The lab check above isn't of these energies.", "sort": "in place of Sc", "distance_from_the_boundary's_plane_A": 3.11, "segregation_energy_eV": {"r²SCAN": -0.05, "PBEsol": -0.06, "RPBE": -0.05}}, "by_coverage": [{"guests_per_nm2": 0.89, "guests'_spacing_along_their_rows_and_between_those_A": [9.1, 12.3], "doubts": ["Some of these results are doubtful; see the notes after them."], "results": {"r²SCAN": {"specific_resistance_fOhm_m2": 1.55, "conductance_per_fOhm_m2": 0.304, "perfect_crystal's_ballistic_conductance_per_fOhm_m2": 0.576, "percent_of_channels_reflected": 47.2, "program's_estimate_of_the_k_sum's_error_in_the_conductance_percent": 0.8}, "PBEsol": {"specific_resistance_fOhm_m2": 1.5, "conductance_per_fOhm_m2": 0.3094, "perfect_crystal's_ballistic_conductance_per_fOhm_m2": 0.579, "percent_of_channels_reflected": 46.5, "program's_estimate_of_the_k_sum's_error_in_the_conductance_percent": 0.7}, "LAK": {"specific_resistance_fOhm_m2": 1.57, "conductance_per_fOhm_m2": 0.302, "perfect_crystal's_ballistic_conductance_per_fOhm_m2": 0.574, "percent_of_channels_reflected": 47.4, "program's_estimate_of_the_k_sum's_error_in_the_conductance_percent": 0.9}}, "clean_boundary's_specific_resistance_fOhm_m2": {"r²SCAN": 1.54, "PBEsol": 1.48, "LAK": 1.56}, "added_resistance_fOhm_m2": {"r²SCAN": 0.02, "PBEsol": 0.02, "LAK": 0.01}, "added_as_percent_of_the_clean": {"r²SCAN": 1, "PBEsol": 2, "LAK": 1}, "agreement": "The change is within our margin of 3% in every method.", "in_r²SCAN": {"guest's_neighbours_within_1.25_times_its_shortest_bonds_A": {"Al": [2.74, 2.79, 2.79, 2.8, 2.8, 2.81, 2.81, 2.85, 2.85, 2.85, 2.9]}, "widening_over_the_clean_boundary_A": 0.01, "grains'_slide_from_the_start_A": 0.04, "largest_change_in_a_distance_under_3.5_A_from_the_start_A": 0.02, "guest's_Bader_charge_e": "left out, as the program doubted its basins"}, "notes_on_the_results": {"doubts": ["In r²SCAN and PBEsol and LAK this cell or the clean one lacks the second, refined self-consistent run, so their difference is less sure."]}}, {"guests_per_nm2": 2.68, "guests'_spacing_along_their_rows_and_between_those_A": [4.1, 9.1], "doubts": ["Some of these results are doubtful; see the notes after them."], "results": {"r²SCAN": {"specific_resistance_fOhm_m2": 1.67, "conductance_per_fOhm_m2": 0.2932, "perfect_crystal's_ballistic_conductance_per_fOhm_m2": 0.575, "percent_of_channels_reflected": 49.1, "program's_estimate_of_the_k_sum's_error_in_the_conductance_percent": 0.7}, "PBEsol": {"specific_resistance_fOhm_m2": 1.65, "conductance_per_fOhm_m2": 0.2963, "perfect_crystal's_ballistic_conductance_per_fOhm_m2": 0.579, "percent_of_channels_reflected": 48.8, "program's_estimate_of_the_k_sum's_error_in_the_conductance_percent": 0.7}, "LAK": {"specific_resistance_fOhm_m2": 1.67, "conductance_per_fOhm_m2": 0.2927, "perfect_crystal's_ballistic_conductance_per_fOhm_m2": 0.574, "percent_of_channels_reflected": 49.0, "program's_estimate_of_the_k_sum's_error_in_the_conductance_percent": 0.6}}, "clean_boundary's_specific_resistance_fOhm_m2": {"r²SCAN": 1.54, "PBEsol": 1.48, "LAK": 1.56}, "added_resistance_fOhm_m2": {"r²SCAN": 0.14, "PBEsol": 0.17, "LAK": 0.11}, "added_as_percent_of_the_clean": {"r²SCAN": 9, "PBEsol": 11, "LAK": 7}, "agreement": "All 3 methods with a value have it raise the resistance, by 7% to 11%.", "in_r²SCAN": {"guest's_neighbours_within_1.25_times_its_shortest_bonds_A": {"Al": [2.75, 2.8, 2.8, 2.8, 2.8, 2.82, 2.83, 2.83, 2.86, 2.86, 2.86]}, "widening_over_the_clean_boundary_A": 0.0, "grains'_slide_from_the_start_A": 0.15, "largest_change_in_a_distance_under_3.5_A_from_the_start_A": 0.12, "guest's_Bader_charge_e": "left out, as the program doubted its basins"}, "notes_on_the_results": {"doubts": ["In r²SCAN and PBEsol and LAK this cell or the clean one lacks the second, refined self-consistent run, so their difference is less sure."]}}], "the_boundary": {"about": "In r²SCAN, for the clean boundary in the periodic bicrystal. A bond joins unlike atoms within 3.61 Å. An atom is disturbed if its neighbours lie, as a root mean square, over a tenth of the shortest bond from their places in either grain.", "lattice_constants_A": [4.087, 4.087, 4.087], "energy_J_m2": 0.9, "excess_volume_A3_per_A2": 0.41, "repeat's_area_A2": 37.3, "the_boundary's_plane_is": "a glide plane", "disturbed_atoms_per_nm2": 26.8, "net_bonds_missing_per_nm2": 0.0, "shortest_distances_A": {"bicrystal": {"Al–Al": 2.56, "Al–Sc": 2.85, "Sc–Sc": 4.0}, "bulk": {"Al–Al": 2.89, "Al–Sc": 2.89, "Sc–Sc": 4.09}}}, "structure_at_2.68_guests_per_nm2": {"guest's_place_among_the_atoms_between_counted_from_0": 14, "repeat_in_the_plane_A": [[4.0866, 0.0, 0.0], [0.0, 9.1379, 0.0]], "lower_crystal": {"fills_the_heights_below_A": 3.402, "vectors_A": [[4.0866, 0.0, 0.0], [0.0, 9.1379, 0.0], [0.0, -3.6552, 1.8276]], "atoms_A": [["Sc", 0.0, 1.39, 4.773], ["Al", 2.043, -0.437, 5.687], ["Al", 2.043, 2.304, 6.601], ["Al", 0.0, 0.476, 7.514]]}, "atoms_between_A": [["Al", 0.0, 7.782, 3.862], ["Al", 2.043, 3.221, 3.873], ["Al", 2.043, 5.955, 4.778], ["Sc", 0.0, 1.395, 4.778], ["Al", 0.0, 4.135, 5.71], ["Al", 2.043, 8.701, 5.674], ["Sc", 0.0, 6.865, 6.603], ["Al", 2.043, 2.314, 6.611], ["Al", 0.0, 0.476, 7.503], ["Al", 2.043, 5.045, 7.554], ["Al", 2.043, 7.811, 8.392], ["Sc", 0.0, 3.215, 8.47], ["Al", 2.043, 1.361, 9.317], ["Al", 0.0, 5.971, 9.382], ["Ti", 0.0, 8.7, 10.093], ["Al", 2.043, 4.125, 10.348], ["Al", 2.043, 6.886, 10.944], ["Al", 0.0, 2.19, 11.231], ["Al", 2.043, 0.367, 11.837], ["Sc", 0.0, 5.21, 12.321], ["Al", 2.043, 2.897, 12.933], ["Al", 2.043, 7.478, 13.471], ["Sc", 0.0, 0.53, 14.002], ["Al", 2.043, 4.981, 14.454], ["Al", 0.0, 6.738, 15.128], ["Al", 2.043, 2.09, 15.408], ["Al", 2.043, 8.552, 16.049], ["Sc", 0.0, 3.978, 16.157], ["Al", 0.0, 1.207, 16.997], ["Al", 2.043, 5.809, 17.063], ["Sc", 0.0, 7.621, 17.937], ["Al", 2.043, 3.064, 17.987], ["Al", 2.043, 0.314, 18.846], ["Al", 0.0, 4.885, 18.877], ["Sc", 0.0, 2.131, 19.779], ["Al", 2.043, 6.725, 19.785], ["Al", 0.0, 8.542, 20.686], ["Al", 2.043, 3.966, 20.712], ["Al", 2.043, 1.224, 21.61], ["Sc", 0.0, 5.802, 21.615], ["Al", 0.0, 3.053, 22.527], ["Al", 2.043, 7.629, 22.516]], "upper_crystal": {"fills_the_heights_above_A": 22.988, "vectors_A": [[-4.0866, 0.0, 0.0], [0.0, -9.1379, 0.0], [0.0, 3.6552, 1.8276]], "atoms_A": [["Sc", 4.087, 7.625, 17.962], ["Al", 2.043, 9.453, 18.876], ["Al", 2.043, 6.711, 19.79], ["Al", 4.087, 8.539, 20.703]]}}, "run_times": ["r²SCAN relaxation between two leads, in our DFT code (74 atoms): 8 s on one H200.", "r²SCAN relaxation of a bicrystal and its third vector, in our DFT code (168 atoms): 73 s on 32 vCPUs (AMD EPYC).", "r²SCAN relaxation of a bicrystal and its third vector, in our DFT code (168 atoms): 9 s on one H200.", "r²SCAN relaxation between two leads, in our DFT code, 2 runs (74 to 222 atoms): 15 to 16 s each on one H100.", "r²SCAN transmission in our DFT code, 3 runs (106 to 318 atoms): 44 to 247 s each on one H100.", "PBEsol transmission in our DFT code, 3 runs (106 to 318 atoms): 48 to 224 s each on one H100.", "LAK transmission in our DFT code, 2 runs (106 to 318 atoms): 107 to 371 s each on one H100.", "LAK transmission in our DFT code (106 atoms): 768 s on 32 vCPUs (AMD EPYC).", "r²SCAN relaxation of a bicrystal and its third vector, in our DFT code, 2 runs (56 atoms): 24 to 54 s each on 16 vCPUs (AMD EPYC, Intel Xeon)."]}